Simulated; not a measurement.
{"formula": "K3CrNp3S8", "space_group": "R-3m", "property": "Bader charges", "method": {"name": "r²SCAN+rVV10, with Bader's analysis of the density", "program": "our DFT code", "known_error": "In our tests on over 100 crystals, our DFT code's and VASP's mean charges of an element differed by 0.01 e in the median, and by about 0.3 e at most, in perchlorates, where our DFT code's match a calculation with all the electrons."}, "notes": ["Sites are numbered by element in the order of the structure's list, and are given only where an element's atoms differ by 0.05 e or more.", "A Bader charge is not an oxidation state: in a salt it's usually smaller, and in an alloy it also counts how the atoms share the space.", "Our own script averages the atoms' charges, and gives any maximum of the density on a bond between two like atoms of a non-metal or metalloid to those atoms.", "Electrons between the atoms, as in an electride, count as an atom's unless the density has a maximum there.", "The values leave out spin–orbit coupling.", "The remaining notes are on the crystal's structure and ground state.", "A partly filled 5f shell has several states in r²SCAN, and a calculation can end in one that is up to 0.1 eV per atom above the lowest, with another gap and another ranking of the magnetic orders.", "The ground state's moments on neptunium are the spins alone, without the orbital moments that spin–orbit coupling brings. The real moments on neptunium, and their order, may be quite different, or they may vanish.", "r²SCAN puts the filled 5f levels of neptunium too high and the empty ones too low, which can close a gap, and then makes its magnetic order unreliable.", "Without a U, r²SCAN+rVV10 can turn an insulating sulfide or selenide with moments into a metal, as r²SCAN did GaV₄S₈ in our tests, though most such metals had no gap in HSE06 either.", "r²SCAN+rVV10 can give a metal moments that are too large, or that the real one lacks, and can choose the wrong order."], "caution": "The crystal's structure or ground state is in some doubt; see the notes after the results.", "structure": {"cell": {"a": 7.896, "c": 22.254}, "sites": [["K", "9d", 0.5, 0, 0.5], ["Cr", "3a", 0, 0, 0], ["Np", "9e", 0.5, 0, 0], ["S", "6c", 0, 0, 0.2633], ["S", "18h", 0.1539, 0.8461, 0.0634]], "relaxed_in": "r²SCAN+rVV10", "starting_structure": "a calculated one from the Alexandria database"}, "values": {"mean_charges_e": {"K": 0.81, "Cr": 1.41, "Np": 1.94, "S": -1.21}, "charges_of_unlike_sites_e": {"S1": -1.27, "S2": -1.19}, "mean_basin_volumes_Å3": {"K": 21.3, "Cr": 10.8, "Np": 20.2, "S": 31.5}}, "ground_state": {"method": "r²SCAN+rVV10", "program": "our DFT code", "energy_above_hull_meV_per_atom": 54, "magnetic_order": "ferromagnetic", "kind_of_order_is_decided_in_this_method": false}, "notes_on_the_results": {"notes": ["The basins leave out 3% of the cell, where the density is under 0.001 electrons per bohr³.", "The remaining notes are on the crystal's structure and ground state.", "The magnetic order is undecided, since the lowest states are too close to rank with confidence.", "The Cr ions lie on a symmetry axis and, by a rough count from the net moment, may have their d level partly filled, and no run started from a Jahn–Teller distortion that alternates from ion to ion. So r²SCAN+rVV10 could have missed a gap that needs such a distortion, or an order of the orbitals or charges."]}, "run_times": {"this_property": ["Our DFT code, r²SCAN+rVV10 single point with Bader charges (15 atoms, 400 k-points, spin-polarised): 2.2 min on 16 vCPUs (Intel Xeon)."]}}